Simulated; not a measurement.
{"formula": "Cu10Zn", "space_group": "C2/m", "property": "electric field gradients and quadrupole couplings", "method": {"name": "r²SCAN", "program": "dft", "known_error": "In our tests on 74 crystals, 83 quadrupole couplings of various elements lay typically 10% from the measured ones, and within 25% four times in five, though small ones can be far off."}, "caution": "Some of these results are doubtful; see the notes after them.", "structure": {"cell": {"a": 12.951, "b": 3.604, "c": 5.672, "beta": 105.29}, "sites": [["Cu", "4i", 0.0915, 0, 0.4565], ["Cu", "4i", 0.183, 0, 0.9097], ["Cu", "4i", 0.2729, 0, 0.3642], ["Cu", "4i", 0.3624, 0, 0.8159], ["Cu", "4i", 0.4537, 0, 0.2747], ["Zn", "2a", 0, 0, 0]], "relaxed_in": "r²SCAN", "starting_structure": "a guess, made by putting other elements into another crystal's structure, and relaxing or resizing it with learned potentials"}, "values": {"sites": null}, "ground_state": {"method": "r²SCAN", "program": "dft", "energy_above_hull_meV_per_atom": 2, "magnetic_order": "none"}, "notes_on_the_results": {"notes": ["The gradients are for atoms at rest. Vzz is the tensor's principal value of largest size, in 10²¹ V/m², and η its asymmetry. C_Q is the size of eQVzz/h, for ⁶³Cu, which has spin 3/2 and Q = −220 mb (Stone, IAEA, INDC(NDS)-0833, 2021). A site's number counts its element's sites in the structure's order. None is given as a value, since a gradient at Cu didn't settle.", "At Cu1, Vzz = +0.75 along its bonds to Cu and Zn and η = 0.27, so ⁶³Cu has C_Q = 3.97 MHz and its NQR line at 2.01 MHz. A coarser mesh of k-points changes it by 14%.", "At Cu2, Vzz = +0.79 along its bonds to Cu and Zn and η = 0.35, so ⁶³Cu has C_Q = 4.18 MHz and its NQR line at 2.13 MHz. A coarser mesh of k-points changes it by 10%.", "The gradient at Cu3 didn't settle, since its Vzz of about −0.05 changes by 0.10 on a coarser mesh of k-points.", "At Cu4, Vzz = −0.91 at 44° to its shortest bond (to Cu) and η = 0.09, so ⁶³Cu has C_Q = 4.82 MHz and its NQR line at 2.41 MHz. A coarser mesh of k-points changes it by 9%.", "At Cu5, Vzz = −0.96 at 41° to its shortest bond (to Cu) and η = 0.03, so ⁶³Cu has C_Q = 5.12 MHz and its NQR line at 2.56 MHz. A coarser mesh of k-points changes it by 9%.", "By Löwdin's projections, Cu2's d orbitals hold 9.81 electrons, and dxy + dx²−y² − (dxz + dyz)/2 − dz² is 0.00, with z along the axis of Vzz; Cu4's d orbitals hold 9.81 electrons, and dxy + dx²−y² − (dxz + dyz)/2 − dz² is 0.00, with z along the axis of Vzz; Cu5's d orbitals hold 9.81 electrons, and dxy + dx²−y² − (dxz + dyz)/2 − dz² is 0.00, with z along the axis of Vzz. These counts move charge from anions to cations, so they compare only between sites with like neighbours, and to about 0.03 electron. A positive imbalance makes Vzz more positive, but uneven p orbitals, which aren't counted, often outweigh it.", "Vzz at other sites: Zn −0.09. Vzz at Zn is unsure, since it changes much with the k-points.", "At another element's site that isn't called unsure, a coarser mesh of k-points may change the gradient by up to a quarter, or by 0.04 × 10²¹ V/m² where it is small."]}, "run_times": {"this_property": ["r²SCAN single point with electric field gradients, 2 runs (11 atoms): 23 s (800 k-points) and 37 s (1,440 k-points) on 16 vCPUs (AMD EPYC).", "r²SCAN single point (11 atoms, 800 k-points): 34 s on 16 vCPUs (AMD EPYC).", "Together these used 25 vCPU-minutes."]}}